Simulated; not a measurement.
{"material": "amorphous Si₆₆Sr₂₁Ge₁₃ oxide", "family": "silicate glasses and oxynitrides", "design": {"base": "Si", "second": "Sr", "second_percent": 21, "third": "Ge", "third_percent": 13, "fourth": null, "fourth_percent": 0, "nitrogen": 0}, "nominal_atomic_percent": {"Ge": 4.66, "O": 64.16, "Si": 23.66, "Sr": 7.53}, "method": "One cell of this glass, which learned potentials quenched from the melt and DFT then relaxed. One cell's values scatter about the glass's. Springs kept the hot anions from pairing. So fast a quench leaves more disorder than a real glass has, and the composition may really crystallise or unmix. VASP then calculated the cells in r²SCAN+rVV10 at one k-point, without spin. A cell counts as relaxed if no force is over 0.15 eV/Å. A learned potential proposes how the ions follow a strain or a field, and directions in which it slides are pinned. That can leave one cell's modulus a fifth too high. The moduli are Voigt's averages, an upper bound. Neighbours are counted within 1.32 times the cation's usual distance to its three nearest anions, and their means are over the cations. The mean bond length averages each kind of bond's median. The formation energy is from the elements' crystals and molecules, whose runs had their own cutoff and k-meshes, with no correction. The electrons' responses are plain r²SCAN's. The spectrum is of independent electrons on a finer mesh, with the empty bands raised by HSE06's shift. Tauc's line is fitted where α is 30,000 to 200,000 per cm, and no gap is given where it ends well below the cells' lowest transitions. The index is at 633 nm, from ε∞ in a finite field, with that spectrum's dispersion.", "check_against_measurements": {"summary": "Against measurements on dense films and bulk glasses of oxides and oxynitrides, this method's mean error, and its root-mean-square error in a change, were: density 1% low and 5% (45 cases); Young's modulus 18% low and 21% (29 cases); index 1% high and 3% (34 cases); dielectric constant κ 3% low and 37% (76 cases); Tauc gap 13% low and 23% (31 cases, and 1 with no value). Over amorphous materials of all sorts, they were 1% high and 2% for 50 bond lengths, and 1% high and 13% for 53 coordination numbers. No formation energy or thermal conductivity was compared.", "properties": {"density": {"bar": "met", "least_change_taken_as_resolved": "12%"}, "Young's modulus": {"bar": "missed, with an error in a change of 21% (23% among films), against a bar of 11% and 64% for predicting no change", "least_change_taken_as_resolved": "26%"}, "refractive index": {"bar": "missed, with an error in a change of 4.1% among films, against a bar of 3.5% and 19% for predicting no change", "least_change_taken_as_resolved": "7%"}, "dielectric constant κ": {"bar": "missed, with an error in a change of 37% (45% among films), against a bar of 15% and 90% for predicting no change", "least_change_taken_as_resolved": "57%"}, "Tauc gap": {"bar": "missed, with an error in a change of 23%, against a bar of 9% and 39% for predicting no change", "least_change_taken_as_resolved": "26%"}, "mean bond length": {"bar": "missed, with an error in a change of 2.7% among films, against a bar of 2% and 22% for predicting no change", "least_change_taken_as_resolved": "4%"}, "mean coordination number": {"bar": "missed, with an error in a change of 13% (15% among films), against a bar of 10% and 69% for predicting no change", "least_change_taken_as_resolved": "17%"}}}, "atoms_in_the_cell": {"Ge": 5, "O": 63, "Si": 23, "Sr": 7}, "density_g_per_cm3": 3.171, "youngs_modulus_gpa": 59.081, "mean_coordination": 4.486, "mean_bond_length_angstrom": 1.919, "formation_energy_ev_per_atom": -2.859, "static_dielectric_constant": 6.582, "refractive_index": 1.592, "tauc_gap_ev": 6.048, "bulk_modulus_gpa": 41.699, "shear_modulus_gpa": 23.373, "electronic_dielectric_constant": 2.498, "hse06_gap_between_levels_at_gamma_ev": 5.014, "failures": [], "structure_from_the_learned_potential": {"cubic_cell_side_angstrom": 11.231, "positions_angstrom": {"Ge": [[5.937, 5.252, 1.572], [1.887, 8.007, 9.72], [9.163, 5.462, 8.906], [2.996, 1.026, 9.992], [1.908, 5.105, 10.154]], "O": [[9.779, 5.148, 10.549], [7.364, 2.53, 7.334], [7.828, 1.028, 2.629], [5.859, 3.876, 0.484], [6.916, 8.99, 5.468], [11.156, 3.234, 3.401], [7.682, 4.527, 8.989], [0.059, 8.565, 3.561], [3.418, 8.929, 5.982], [1.063, 9.519, 9.851], [4.088, 2.39, 10.261], [9.475, 10.267, 2.749], [8.418, 6.659, 4.06], [1.917, 2.15, 2.178], [7.907, 10.588, 0.575], [1.231, 5.037, 5.189], [3.034, 5.271, 0.268], [0.955, 6.584, 10.145], [6.974, 9.636, 2.744], [10.519, 0.921, 7.966], [5.352, 4.252, 7.909], [0.879, 2.895, 6.981], [10.326, 5.298, 7.714], [2.893, 4.968, 8.75], [5.163, 4.98, 3.058], [10.132, 8.468, 7.11], [3.251, 7.942, 10.834], [9.281, 7.828, 1.785], [1.65, 1.518, 9.047], [8.277, 0.566, 9.466], [5.224, 6.648, 0.671], [10.094, 5.428, 2.443], [7.782, 9.303, 7.932], [4.706, 8.584, 8.377], [10.643, 0.231, 10.543], [7.579, 5.953, 1.549], [7.416, 5.043, 6.376], [2.074, 2.587, 4.659], [3.292, 3.94, 6.404], [11.09, 9.366, 0.903], [2.902, 6.968, 2.135], [0.407, 0.579, 3.855], [8.522, 7.135, 9.035], [5.07, 8.247, 3.725], [9.883, 2.645, 9.761], [1.4, 0.277, 6.625], [8.479, 3.5, 3.007], [4.418, 1.904, 1.594], [2.652, 0.369, 0.333], [10.176, 3.167, 1.02], [6.723, 2.192, 4.783], [6.15, 10.203, 9.986], [3.133, 11.134, 2.945], [9.674, 9.176, 9.791], [2.246, 7.789, 8.054], [9.053, 1.877, 5.02], [7.951, 0.105, 6.3], [6.364, 1.397, 11.086], [4.186, 6.439, 6.908], [5.525, 10.91, 4.54], [5.708, 10.725, 7.366], [3.775, 11.009, 9.041], [0.881, 3.799, 10.588]], "Si": [[3.631, 7.995, 7.231], [0.982, 1.977, 3.537], [0.867, 1.38, 7.614], [7.046, 10.047, 6.695], [7.723, 1.699, 6.024], [3.57, 6.789, 0.717], [9.821, 1.086, 9.428], [3.05, 0.988, 1.812], [1.749, 3.701, 5.868], [3.943, 4.914, 7.526], [5.178, 2.433, 0.261], [10.91, 9.869, 10.614], [10.387, 8.968, 2.325], [7.176, 0.136, 10.561], [8.024, 10.722, 2.219], [9.987, 3.818, 2.472], [8.808, 6.45, 2.559], [5.988, 9.486, 4.087], [10.492, 3.726, 10.778], [9.152, 8.503, 8.346], [5.07, 10.116, 8.734], [8.0, 2.163, 3.756], [6.962, 4.144, 7.581]], "Sr": [[6.159, 6.403, 4.935], [10.386, 6.376, 5.649], [10.562, 10.58, 5.505], [2.668, 4.663, 2.97], [3.576, 0.383, 5.489], [2.672, 8.822, 3.586], [7.396, 7.978, 11.197]]}}, "structure_relaxed_by_dft": {"cubic_cell_side_angstrom": 11.127, "positions_angstrom": {"Ge": [[5.882, 5.232, 1.545], [1.862, 7.981, 9.584], [9.108, 5.397, 8.957], [2.947, 1.038, 9.856], [1.883, 5.081, 10.046]], "O": [[9.675, 5.093, 10.618], [7.363, 2.492, 7.314], [7.64, 0.983, 2.628], [5.827, 3.923, 0.38], [6.893, 8.81, 5.444], [10.939, 3.102, 3.461], [7.597, 4.487, 8.984], [0.085, 8.5, 3.565], [3.388, 8.934, 5.892], [1.08, 9.52, 9.715], [4.063, 2.399, 10.063], [9.388, 10.189, 2.727], [8.335, 6.609, 4.019], [1.806, 2.141, 2.113], [7.821, 10.483, 0.563], [1.195, 5.003, 5.107], [3.03, 5.256, 0.252], [0.929, 6.566, 10.054], [6.914, 9.44, 2.695], [10.391, 0.877, 7.866], [5.376, 4.272, 7.658], [0.783, 2.864, 6.859], [10.356, 5.189, 7.851], [2.927, 4.95, 8.674], [5.098, 4.904, 3.021], [10.039, 8.307, 7.067], [3.239, 7.929, 10.686], [9.259, 7.756, 1.749], [1.588, 1.565, 8.951], [8.166, 0.566, 9.355], [5.181, 6.663, 0.689], [10.012, 5.329, 2.435], [7.703, 9.202, 7.902], [4.659, 8.481, 8.263], [10.525, 0.284, 10.478], [7.525, 5.922, 1.519], [7.622, 5.001, 6.361], [2.043, 2.543, 4.582], [3.235, 3.857, 6.344], [11.075, 9.324, 0.917], [2.816, 6.968, 2.094], [0.447, 0.456, 3.803], [8.43, 7.054, 9.018], [5.02, 8.065, 3.729], [9.783, 2.656, 9.645], [1.43, 0.259, 6.555], [8.289, 3.469, 2.946], [4.313, 2.059, 1.536], [2.654, 0.38, 0.311], [10.082, 3.024, 1.053], [6.592, 2.162, 4.812], [6.036, 10.122, 9.904], [3.198, 0.009, 2.931], [9.611, 9.099, 9.731], [2.184, 7.731, 7.912], [8.943, 1.885, 4.944], [7.935, 0.063, 6.236], [6.289, 1.41, 11.015], [4.109, 6.392, 6.745], [5.559, 10.736, 4.527], [5.671, 10.639, 7.283], [3.685, 10.905, 8.89], [0.895, 3.763, 10.551]], "Si": [[3.576, 7.945, 7.1], [0.935, 1.895, 3.502], [0.831, 1.36, 7.51], [6.999, 9.921, 6.628], [7.676, 1.655, 5.996], [3.53, 6.788, 0.696], [9.704, 1.094, 9.327], [3.015, 1.057, 1.772], [1.698, 3.656, 5.778], [3.912, 4.88, 7.404], [5.118, 2.491, 0.194], [10.841, 9.827, 10.53], [10.332, 8.906, 2.313], [7.079, 0.149, 10.462], [7.92, 10.588, 2.206], [9.841, 3.723, 2.475], [8.756, 6.395, 2.524], [5.965, 9.291, 4.066], [10.402, 3.661, 10.735], [9.073, 8.402, 8.312], [4.994, 10.02, 8.627], [7.829, 2.138, 3.726], [7.007, 4.114, 7.521]], "Sr": [[6.123, 6.223, 4.919], [10.132, 6.11, 5.708], [10.557, 10.301, 5.475], [2.584, 4.659, 2.897], [3.634, 0.466, 5.438], [2.642, 8.832, 3.529], [7.289, 7.947, 11.104]]}}, "run_times": ["melt and quench on the learned potential PET-MAD-S 1.6 (with VASP's single points, to correct its pressure), 6 runs (98 to 103 atoms): 8,218 to 15,006 s each on 4 vCPUs (AMD EPYC).", "r²SCAN+rVV10 relaxation in VASP, 6 runs (98 to 103 atoms): 919 to 4,804 s each on 16 vCPUs (AMD EPYC, Intel Xeon).", "r²SCAN response to a field in VASP, 4 runs (98 to 100 atoms): 1,554 to 2,592 s each on 16 vCPUs (AMD EPYC).", "r²SCAN+rVV10 force constants in VASP, 4 runs (98 to 100 atoms): 955 to 1,401 s each on 16 vCPUs (AMD EPYC, Intel Xeon).", "r²SCAN+rVV10 elastic constants in VASP, 5 runs (98 to 103 atoms): 1,344 to 2,752 s each on 16 vCPUs (AMD EPYC, Intel Xeon).", "HSE06 levels in VASP, 4 runs (98 to 100 atoms): 203 to 286 s each on 16 vCPUs (AMD EPYC, Intel Xeon).", "r²SCAN optical spectrum in VASP, 4 runs (98 to 100 atoms): 534 to 1,045 s each on 16 vCPUs (AMD EPYC, Intel Xeon).", "r²SCAN+rVV10 elastic constants in VASP, with no result: 1,736 s on 16 vCPUs (AMD EPYC)."]}